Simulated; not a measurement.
{"series": "O K edges: oxygen vacancies in amorphous Ga–Zn oxide (Ga:Zn = 1:2)", "what_changes": "the site", "about": "These values are gathered from the members' own records, and the series may have further members that aren't given here. A pair of members is compared in the methods that have both. The methods disagree on it if two put it in opposite orders, each by more than any stated margin, and it's otherwise too close to tell if one is within that margin. Signs are counted likewise. A percentage is null where the mean size is within the margin. Agreement between methods doesn't show that they're right.", "quantities": [{"quantity": "the edge of the most changed O within 4 Å at charge 0, in eV", "methods_and_checks": ["Plane-wave PAW DFT in VASP 6.6.1, with the potentials In_d, Ga_d_GW, Zn, O and H, at 450 eV, in a periodic amorphous cell of about 72 metal atoms, made self-consistent at the one k-point (¼, ¼, ¼). Each run begins with a rough one in PBEsol, which in a charged cell gives a BRMIX warning, as it starts from neutral atoms. Every run is a single point at a structure that r²SCAN relaxed in our DFT code, in a cell that a learned potential had quenched. A defect's structure is a minimum from a search about one site. It needn't be the lowest there, nor its charge the stable one. The cell has one defect for about 100 O, and a uniform background cancels any charge. Its O are matched to the perfect film's by the least movement, which also names any vacant site, and a distance from the defect is from the nearest of that site and its H. The O K edge is the absorption of X-rays by one O's 1s electron, in the dipole approximation, as the mean of three polarisations. The cell is made self-consistent, without spin, with a whole 1s electron or half of one taken from that O and from the cell, in the meta-GGA r²SCAN or LAK. With that density held, the empty levels are found at four special k-points. A line's energy is its level, plus the cost in total energy of the whole hole in the same functional, plus one constant for each method, which puts crystalline ZnO's highest peak at 537.6 eV, the median of seven published spectra, which span 1.1 eV. Lines are Gaussians, 1 eV wide at half height, and there are no vibrations or excitations of a second electron. Everything is for 528 to 548 eV. The edge is where the cross-section first reaches 0.25 Mb, the mean energy is weighted by it, and a peak is a maximum that stands out by 3% of the highest. An initial-state shift is the depth of r²SCAN's 1s level with no hole, less the mean in the perfect cell. For that, the levels of the half of the atoms that lie furthest from the defect are aligned with the perfect cell's. The O is the hydroxyl's, or at a vacancy the one within 4 Å whose level the vacancy changes most, up or down. It's compared with the O at the same site of the perfect film. A film's spectrum would be the mean over all its O. In, Ga and Zn count as bonded to O within 2.65, 2.35 and 2.5 Å, and to H within 2.45, 2.2 and 2.25, and H to O within 1.3. At three sites in r²SCAN with a whole hole, a 3×3×3 mesh in place of the four k-points changed the cross-section by 1% on average, and moved the edge and peaks by at most 0.1 eV, though a faint peak can come or go. No larger cell was tried, and no second code has repeated a spectrum. Six measured peaks of crystalline β-Ga₂O₃, In₂O₃ and Mg(OH)₂ were compared with our nearest ones. On the scale that we had fixed beforehand, from the highest peaks of ZnO and MgO, r²SCAN's with a whole hole were 1.0 eV off on average, or 30% of the peaks' spacing, which misses our bar of 15%. That matched different peaks of MgO, so after seeing the spectra we set the scale here on ZnO alone. On it the miss is 0.5 eV (15%) with a whole hole in either functional, which is no fresh test. Half a hole does as well on the oxides, but gives no separate first peak in the hydroxide. The heights weren't checked, and we found no measured spectrum of a film like these or of a defect."], "members": [{"member": "cell 1, site 108, O 112 (GaZn3)", "r²SCAN, whole hole": 531.95, "r²SCAN, half a hole": 531.7, "LAK, whole hole": 531.9}, {"member": "cell 1, site 117, O 74 (Ga2Zn)", "note": "Its form leaves a lasting rearrangement of the film.", "r²SCAN, half a hole": 532.1, "LAK, whole hole": 532.1}, {"member": "cell 1, site 123, O 93 (GaZn2)", "r²SCAN, whole hole": 531.56, "r²SCAN, half a hole": 531.32, "LAK, whole hole": 531.44}, {"member": "cell 1, site 154, O 126 (GaZn2)", "note": "Its form leaves a lasting rearrangement of the film.", "r²SCAN, whole hole": 532.4, "r²SCAN, half a hole": 532.4, "LAK, whole hole": 532.23}, {"member": "cell 2, site 108, O 97 (Ga3Zn)", "note": "Its form leaves a lasting rearrangement of the film.", "r²SCAN, whole hole": 533.33, "r²SCAN, half a hole": 533.29, "LAK, whole hole": 533.29}, {"member": "cell 2, site 131, O 130 (GaZn3)", "r²SCAN, whole hole": 531.97, "r²SCAN, half a hole": 531.82, "LAK, whole hole": 531.89}, {"member": "cell 2, site 134, O 82 (GaZn2)", "r²SCAN, whole hole": 532.17, "r²SCAN, half a hole": 532.13, "LAK, whole hole": 532.1}, {"member": "cell 2, site 95, O 112 (Ga2Zn)", "r²SCAN, whole hole": 532.71, "r²SCAN, half a hole": 532.72, "LAK, whole hole": 532.68}, {"member": "cell 3, site 113, O 83 (Zn4)", "note": "Its form leaves a lasting rearrangement of the film.", "r²SCAN, whole hole": 531.85, "r²SCAN, half a hole": 531.71, "LAK, whole hole": 531.72}, {"member": "cell 3, site 124, O 111 (Ga2Zn)", "note": "Its form leaves a lasting rearrangement of the film.", "r²SCAN, whole hole": 532.51, "r²SCAN, half a hole": 532.46, "LAK, whole hole": 532.47}, {"member": "cell 3, site 96, O 78 (GaZn2)", "note": "Its form leaves a lasting rearrangement of the film.", "r²SCAN, whole hole": 532.51, "r²SCAN, half a hole": 532.46, "LAK, whole hole": 532.43}, {"member": "cell 4, site 104, O 93 (Zn3)", "r²SCAN, whole hole": 531.29, "r²SCAN, half a hole": 531.01, "LAK, whole hole": 531.07}, {"member": "cell 4, site 120, O 79 (Zn4)", "r²SCAN, whole hole": 531.9, "r²SCAN, half a hole": 531.65, "LAK, whole hole": 531.79}, {"member": "cell 4, site 152, O 95 (GaZn3)", "r²SCAN, whole hole": 531.78, "r²SCAN, half a hole": 531.53, "LAK, whole hole": 531.7}, {"member": "cell 4, site 75, O 139 (Ga2Zn)", "note": "Its form leaves a lasting rearrangement of the film.", "r²SCAN, half a hole": 532.51, "LAK, whole hole": 532.48}, {"member": "cell 5, site 113, O 107 (Ga3Zn)", "r²SCAN, whole hole": 532.85, "r²SCAN, half a hole": 532.77, "LAK, whole hole": 532.78}, {"r²SCAN, whole hole": 532.3, "r²SCAN, half a hole": 532.31, "LAK, whole hole": 532.21}, {"member": "cell 5, site 126, O 79 (GaZn2)", "r²SCAN, whole hole": 531.97, "r²SCAN, half a hole": 532.02, "LAK, whole hole": 531.81}, {"member": "cell 5, site 138, O 130 (Zn3)", "r²SCAN, whole hole": 531.73, "r²SCAN, half a hole": 531.6, "LAK, whole hole": 531.53}, {"member": "cell 6, site 126, O 136 (Zn4)", "r²SCAN, whole hole": 531.95, "r²SCAN, half a hole": 531.8, "LAK, whole hole": 531.88}, {"member": "cell 6, site 147, O 135 (GaZn3)", "r²SCAN, whole hole": 532.03, "r²SCAN, half a hole": 531.62, "LAK, whole hole": 532.33}, {"member": "cell 6, site 73, O 121 (Zn4)", "r²SCAN, half a hole": 531.7, "LAK, whole hole": 531.83}, {"member": "cell 6, site 99, O 126 (Ga2Zn)", "r²SCAN, whole hole": 532.43, "r²SCAN, half a hole": 532.19, "LAK, whole hole": 532.35}, {"member": "cell 7, site 107, O 129 (Zn4)", "r²SCAN, whole hole": 531.91, "r²SCAN, half a hole": 531.74, "LAK, whole hole": 531.77}, {"member": "cell 7, site 122, O 77 (GaZn3)", "r²SCAN, whole hole": 531.26, "r²SCAN, half a hole": 530.99, "LAK, whole hole": 531.16}, {"member": "cell 7, site 140, O 89 (Zn4)", "r²SCAN, whole hole": 531.81, "r²SCAN, half a hole": 531.65, "LAK, whole hole": 531.71}]}, {"quantity": "the mean energy of the most changed O within 4 Å at charge 0, in eV", "methods_and_checks": ["Plane-wave PAW DFT in VASP 6.6.1, with the potentials In_d, Ga_d_GW, Zn, O and H, at 450 eV, in a periodic amorphous cell of about 72 metal atoms, made self-consistent at the one k-point (¼, ¼, ¼). Each run begins with a rough one in PBEsol, which in a charged cell gives a BRMIX warning, as it starts from neutral atoms. Every run is a single point at a structure that r²SCAN relaxed in our DFT code, in a cell that a learned potential had quenched. A defect's structure is a minimum from a search about one site. It needn't be the lowest there, nor its charge the stable one. The cell has one defect for about 100 O, and a uniform background cancels any charge. Its O are matched to the perfect film's by the least movement, which also names any vacant site, and a distance from the defect is from the nearest of that site and its H. The O K edge is the absorption of X-rays by one O's 1s electron, in the dipole approximation, as the mean of three polarisations. The cell is made self-consistent, without spin, with a whole 1s electron or half of one taken from that O and from the cell, in the meta-GGA r²SCAN or LAK. With that density held, the empty levels are found at four special k-points. A line's energy is its level, plus the cost in total energy of the whole hole in the same functional, plus one constant for each method, which puts crystalline ZnO's highest peak at 537.6 eV, the median of seven published spectra, which span 1.1 eV. Lines are Gaussians, 1 eV wide at half height, and there are no vibrations or excitations of a second electron. Everything is for 528 to 548 eV. The edge is where the cross-section first reaches 0.25 Mb, the mean energy is weighted by it, and a peak is a maximum that stands out by 3% of the highest. An initial-state shift is the depth of r²SCAN's 1s level with no hole, less the mean in the perfect cell. For that, the levels of the half of the atoms that lie furthest from the defect are aligned with the perfect cell's. The O is the hydroxyl's, or at a vacancy the one within 4 Å whose level the vacancy changes most, up or down. It's compared with the O at the same site of the perfect film. A film's spectrum would be the mean over all its O. In, Ga and Zn count as bonded to O within 2.65, 2.35 and 2.5 Å, and to H within 2.45, 2.2 and 2.25, and H to O within 1.3. At three sites in r²SCAN with a whole hole, a 3×3×3 mesh in place of the four k-points changed the cross-section by 1% on average, and moved the edge and peaks by at most 0.1 eV, though a faint peak can come or go. No larger cell was tried, and no second code has repeated a spectrum. Six measured peaks of crystalline β-Ga₂O₃, In₂O₃ and Mg(OH)₂ were compared with our nearest ones. On the scale that we had fixed beforehand, from the highest peaks of ZnO and MgO, r²SCAN's with a whole hole were 1.0 eV off on average, or 30% of the peaks' spacing, which misses our bar of 15%. That matched different peaks of MgO, so after seeing the spectra we set the scale here on ZnO alone. On it the miss is 0.5 eV (15%) with a whole hole in either functional, which is no fresh test. Half a hole does as well on the oxides, but gives no separate first peak in the hydroxide. The heights weren't checked, and we found no measured spectrum of a film like these or of a defect."], "members": [{"member": "cell 1, site 108, O 112 (GaZn3)", "r²SCAN, whole hole": 538.7, "r²SCAN, half a hole": 539.01, "LAK, whole hole": 538.69}, {"member": "cell 1, site 117, O 74 (Ga2Zn)", "note": "Its form leaves a lasting rearrangement of the film.", "r²SCAN, whole hole": 538.7, "r²SCAN, half a hole": 539.01, "LAK, whole hole": 538.67}, {"member": "cell 1, site 123, O 93 (GaZn2)", "r²SCAN, whole hole": 538.95, "r²SCAN, half a hole": 539.17, "LAK, whole hole": 538.91}, {"member": "cell 1, site 154, O 126 (GaZn2)", "note": "Its form leaves a lasting rearrangement of the film.", "r²SCAN, whole hole": 538.69, "r²SCAN, half a hole": 539.04, "LAK, whole hole": 538.56}, {"member": "cell 2, site 108, O 97 (Ga3Zn)", "note": "Its form leaves a lasting rearrangement of the film.", "r²SCAN, whole hole": 538.43, "LAK, whole hole": 538.4}, {"member": "cell 2, site 131, O 130 (GaZn3)", "r²SCAN, whole hole": 538.68, "r²SCAN, half a hole": 538.94, "LAK, whole hole": 538.65}, {"member": "cell 2, site 134, O 82 (GaZn2)", "r²SCAN, whole hole": 538.61, "r²SCAN, half a hole": 538.99, "LAK, whole hole": 538.56}, {"member": "cell 2, site 95, O 112 (Ga2Zn)", "r²SCAN, whole hole": 538.66, "r²SCAN, half a hole": 539.01, "LAK, whole hole": 538.65}, {"member": "cell 3, site 113, O 83 (Zn4)", "note": "Its form leaves a lasting rearrangement of the film.", "r²SCAN, whole hole": 538.67, "r²SCAN, half a hole": 538.91, "LAK, whole hole": 538.6}, {"member": "cell 3, site 124, O 111 (Ga2Zn)", "note": "Its form leaves a lasting rearrangement of the film.", "r²SCAN, whole hole": 538.41, "r²SCAN, half a hole": 538.75, "LAK, whole hole": 538.39}, {"member": "cell 3, site 96, O 78 (GaZn2)", "note": "Its form leaves a lasting rearrangement of the film.", "r²SCAN, whole hole": 538.42, "r²SCAN, half a hole": 538.71, "LAK, whole hole": 538.37}, {"member": "cell 4, site 104, O 93 (Zn3)", "r²SCAN, whole hole": 538.5, "r²SCAN, half a hole": 538.62, "LAK, whole hole": 538.41}, {"member": "cell 4, site 120, O 79 (Zn4)", "r²SCAN, whole hole": 538.43, "r²SCAN, half a hole": 538.64}, {"member": "cell 4, site 152, O 95 (GaZn3)", "r²SCAN, whole hole": 538.63, "r²SCAN, half a hole": 538.88, "LAK, whole hole": 538.59}, {"member": "cell 4, site 75, O 139 (Ga2Zn)", "note": "Its form leaves a lasting rearrangement of the film.", "r²SCAN, whole hole": 538.59, "r²SCAN, half a hole": 538.96, "LAK, whole hole": 538.49}, {"member": "cell 5, site 113, O 107 (Ga3Zn)", "r²SCAN, whole hole": 538.88, "r²SCAN, half a hole": 539.24, "LAK, whole hole": 538.89}, {"r²SCAN, whole hole": 538.59, "r²SCAN, half a hole": 538.96, "LAK, whole hole": 538.52}, {"member": "cell 5, site 126, O 79 (GaZn2)", "r²SCAN, whole hole": 538.47, "r²SCAN, half a hole": 538.75, "LAK, whole hole": 538.39}, {"member": "cell 5, site 138, O 130 (Zn3)", "r²SCAN, half a hole": 538.95, "LAK, whole hole": 538.62}, {"member": "cell 6, site 126, O 136 (Zn4)", "r²SCAN, whole hole": 538.81, "r²SCAN, half a hole": 539.06, "LAK, whole hole": 538.74}, {"member": "cell 6, site 147, O 135 (GaZn3)", "r²SCAN, whole hole": 538.81, "r²SCAN, half a hole": 539.16, "LAK, whole hole": 538.79}, {"member": "cell 6, site 73, O 121 (Zn4)", "r²SCAN, whole hole": 538.74, "r²SCAN, half a hole": 538.96, "LAK, whole hole": 538.66}, {"member": "cell 6, site 99, O 126 (Ga2Zn)", "r²SCAN, half a hole": 539.41}, {"member": "cell 7, site 107, O 129 (Zn4)", "r²SCAN, whole hole": 538.74, "r²SCAN, half a hole": 538.89, "LAK, whole hole": 538.65}, {"member": "cell 7, site 122, O 77 (GaZn3)", "r²SCAN, whole hole": 538.6, "r²SCAN, half a hole": 538.78, "LAK, whole hole": 538.57}, {"member": "cell 7, site 140, O 89 (Zn4)", "r²SCAN, whole hole": 538.88, "r²SCAN, half a hole": 539.08}]}, {"quantity": "the change from the perfect film in the edge of the most changed O within 4 Å at charge 0, in eV", "methods_and_checks": ["Plane-wave PAW DFT in VASP 6.6.1, with the potentials In_d, Ga_d_GW, Zn, O and H, at 450 eV, in a periodic amorphous cell of about 72 metal atoms, made self-consistent at the one k-point (¼, ¼, ¼). Each run begins with a rough one in PBEsol, which in a charged cell gives a BRMIX warning, as it starts from neutral atoms. Every run is a single point at a structure that r²SCAN relaxed in our DFT code, in a cell that a learned potential had quenched. A defect's structure is a minimum from a search about one site. It needn't be the lowest there, nor its charge the stable one. The cell has one defect for about 100 O, and a uniform background cancels any charge. Its O are matched to the perfect film's by the least movement, which also names any vacant site, and a distance from the defect is from the nearest of that site and its H. The O K edge is the absorption of X-rays by one O's 1s electron, in the dipole approximation, as the mean of three polarisations. The cell is made self-consistent, without spin, with a whole 1s electron or half of one taken from that O and from the cell, in the meta-GGA r²SCAN or LAK. With that density held, the empty levels are found at four special k-points. A line's energy is its level, plus the cost in total energy of the whole hole in the same functional, plus one constant for each method, which puts crystalline ZnO's highest peak at 537.6 eV, the median of seven published spectra, which span 1.1 eV. Lines are Gaussians, 1 eV wide at half height, and there are no vibrations or excitations of a second electron. Everything is for 528 to 548 eV. The edge is where the cross-section first reaches 0.25 Mb, the mean energy is weighted by it, and a peak is a maximum that stands out by 3% of the highest. An initial-state shift is the depth of r²SCAN's 1s level with no hole, less the mean in the perfect cell. For that, the levels of the half of the atoms that lie furthest from the defect are aligned with the perfect cell's. The O is the hydroxyl's, or at a vacancy the one within 4 Å whose level the vacancy changes most, up or down. It's compared with the O at the same site of the perfect film. A film's spectrum would be the mean over all its O. In, Ga and Zn count as bonded to O within 2.65, 2.35 and 2.5 Å, and to H within 2.45, 2.2 and 2.25, and H to O within 1.3. At three sites in r²SCAN with a whole hole, a 3×3×3 mesh in place of the four k-points changed the cross-section by 1% on average, and moved the edge and peaks by at most 0.1 eV, though a faint peak can come or go. No larger cell was tried, and no second code has repeated a spectrum. Six measured peaks of crystalline β-Ga₂O₃, In₂O₃ and Mg(OH)₂ were compared with our nearest ones. On the scale that we had fixed beforehand, from the highest peaks of ZnO and MgO, r²SCAN's with a whole hole were 1.0 eV off on average, or 30% of the peaks' spacing, which misses our bar of 15%. That matched different peaks of MgO, so after seeing the spectra we set the scale here on ZnO alone. On it the miss is 0.5 eV (15%) with a whole hole in either functional, which is no fresh test. Half a hole does as well on the oxides, but gives no separate first peak in the hydroxide. The heights weren't checked, and we found no measured spectrum of a film like these or of a defect."], "members": [{"member": "cell 1, site 108, O 112 (GaZn3)", "r²SCAN, whole hole": -0.52, "r²SCAN, half a hole": -0.76, "LAK, whole hole": -0.55}, {"member": "cell 1, site 117, O 74 (Ga2Zn)", "note": "Its form leaves a lasting rearrangement of the film.", "r²SCAN, whole hole": -0.61, "r²SCAN, half a hole": -0.8, "LAK, whole hole": -0.63}, {"member": "cell 1, site 123, O 93 (GaZn2)", "r²SCAN, whole hole": -1.02, "r²SCAN, half a hole": -1.25, "LAK, whole hole": -1.06}, {"member": "cell 1, site 154, O 126 (GaZn2)", "note": "Its form leaves a lasting rearrangement of the film.", "r²SCAN, whole hole": -0.2, "LAK, whole hole": -0.25}, {"member": "cell 2, site 108, O 97 (Ga3Zn)", "note": "Its form leaves a lasting rearrangement of the film.", "r²SCAN, half a hole": -0.25, "LAK, whole hole": 0.08}, {"member": "cell 2, site 131, O 130 (GaZn3)"}, {"member": "cell 2, site 134, O 82 (GaZn2)", "r²SCAN, whole hole": -0.45, "r²SCAN, half a hole": -0.47, "LAK, whole hole": -0.45}, {"member": "cell 2, site 95, O 112 (Ga2Zn)", "r²SCAN, half a hole": -0.09, "LAK, whole hole": -0.1}, {"member": "cell 3, site 113, O 83 (Zn4)", "note": "Its form leaves a lasting rearrangement of the film.", "r²SCAN, whole hole": -0.19, "r²SCAN, half a hole": -0.16, "LAK, whole hole": -0.24}, {"member": "cell 3, site 124, O 111 (Ga2Zn)", "note": "Its form leaves a lasting rearrangement of the film.", "r²SCAN, whole hole": -0.65, "r²SCAN, half a hole": -0.68, "LAK, whole hole": -0.62}, {"member": "cell 3, site 96, O 78 (GaZn2)", "note": "Its form leaves a lasting rearrangement of the film.", "r²SCAN, whole hole": 0.42, "r²SCAN, half a hole": 0.36, "LAK, whole hole": 0.41}, {"member": "cell 4, site 104, O 93 (Zn3)", "r²SCAN, whole hole": -0.48, "r²SCAN, half a hole": -0.61, "LAK, whole hole": -0.47}, {"member": "cell 4, site 120, O 79 (Zn4)", "r²SCAN, whole hole": -0.38, "r²SCAN, half a hole": -0.52, "LAK, whole hole": -0.4}, {"member": "cell 4, site 152, O 95 (GaZn3)", "r²SCAN, whole hole": -0.63, "r²SCAN, half a hole": -0.93, "LAK, whole hole": -0.66}, {"member": "cell 4, site 75, O 139 (Ga2Zn)", "note": "Its form leaves a lasting rearrangement of the film.", "r²SCAN, whole hole": -0.18, "r²SCAN, half a hole": -0.27, "LAK, whole hole": -0.2}, {"member": "cell 5, site 113, O 107 (Ga3Zn)", "r²SCAN, half a hole": -0.54, "LAK, whole hole": -0.35}, {"r²SCAN, whole hole": -0.25, "r²SCAN, half a hole": -0.36, "LAK, whole hole": -0.2}, {"member": "cell 5, site 126, O 79 (GaZn2)", "r²SCAN, whole hole": -0.36, "r²SCAN, half a hole": -0.38, "LAK, whole hole": -0.33}, {"member": "cell 5, site 138, O 130 (Zn3)", "r²SCAN, whole hole": -0.16}, {"member": "cell 6, site 126, O 136 (Zn4)", "r²SCAN, whole hole": -0.22, "LAK, whole hole": -0.16}, {"member": "cell 6, site 147, O 135 (GaZn3)", "r²SCAN, whole hole": -0.98, "r²SCAN, half a hole": -1.38, "LAK, whole hole": -0.67}, {"member": "cell 6, site 73, O 121 (Zn4)", "r²SCAN, whole hole": 0.31, "r²SCAN, half a hole": 0.29, "LAK, whole hole": 0.32}, {"member": "cell 6, site 99, O 126 (Ga2Zn)", "r²SCAN, whole hole": -0.61, "r²SCAN, half a hole": -0.85, "LAK, whole hole": -0.57}, {"member": "cell 7, site 107, O 129 (Zn4)", "r²SCAN, whole hole": -0.09, "r²SCAN, half a hole": -0.27, "LAK, whole hole": -0.05}, {"member": "cell 7, site 122, O 77 (GaZn3)", "r²SCAN, whole hole": -0.36, "r²SCAN, half a hole": -0.42, "LAK, whole hole": -0.36}, {"r²SCAN, whole hole": -0.06}, {"member": "cell 7, site 140, O 89 (Zn4)", "r²SCAN, whole hole": -0.45, "r²SCAN, half a hole": -0.67, "LAK, whole hole": -0.43}]}, {"quantity": "the change from the perfect film in the mean energy of the most changed O within 4 Å at charge 0, in eV", "methods_and_checks": ["Plane-wave PAW DFT in VASP 6.6.1, with the potentials In_d, Ga_d_GW, Zn, O and H, at 450 eV, in a periodic amorphous cell of about 72 metal atoms, made self-consistent at the one k-point (¼, ¼, ¼). Each run begins with a rough one in PBEsol, which in a charged cell gives a BRMIX warning, as it starts from neutral atoms. Every run is a single point at a structure that r²SCAN relaxed in our DFT code, in a cell that a learned potential had quenched. A defect's structure is a minimum from a search about one site. It needn't be the lowest there, nor its charge the stable one. The cell has one defect for about 100 O, and a uniform background cancels any charge. Its O are matched to the perfect film's by the least movement, which also names any vacant site, and a distance from the defect is from the nearest of that site and its H. The O K edge is the absorption of X-rays by one O's 1s electron, in the dipole approximation, as the mean of three polarisations. The cell is made self-consistent, without spin, with a whole 1s electron or half of one taken from that O and from the cell, in the meta-GGA r²SCAN or LAK. With that density held, the empty levels are found at four special k-points. A line's energy is its level, plus the cost in total energy of the whole hole in the same functional, plus one constant for each method, which puts crystalline ZnO's highest peak at 537.6 eV, the median of seven published spectra, which span 1.1 eV. Lines are Gaussians, 1 eV wide at half height, and there are no vibrations or excitations of a second electron. Everything is for 528 to 548 eV. The edge is where the cross-section first reaches 0.25 Mb, the mean energy is weighted by it, and a peak is a maximum that stands out by 3% of the highest. An initial-state shift is the depth of r²SCAN's 1s level with no hole, less the mean in the perfect cell. For that, the levels of the half of the atoms that lie furthest from the defect are aligned with the perfect cell's. The O is the hydroxyl's, or at a vacancy the one within 4 Å whose level the vacancy changes most, up or down. It's compared with the O at the same site of the perfect film. A film's spectrum would be the mean over all its O. In, Ga and Zn count as bonded to O within 2.65, 2.35 and 2.5 Å, and to H within 2.45, 2.2 and 2.25, and H to O within 1.3. At three sites in r²SCAN with a whole hole, a 3×3×3 mesh in place of the four k-points changed the cross-section by 1% on average, and moved the edge and peaks by at most 0.1 eV, though a faint peak can come or go. No larger cell was tried, and no second code has repeated a spectrum. Six measured peaks of crystalline β-Ga₂O₃, In₂O₃ and Mg(OH)₂ were compared with our nearest ones. On the scale that we had fixed beforehand, from the highest peaks of ZnO and MgO, r²SCAN's with a whole hole were 1.0 eV off on average, or 30% of the peaks' spacing, which misses our bar of 15%. That matched different peaks of MgO, so after seeing the spectra we set the scale here on ZnO alone. On it the miss is 0.5 eV (15%) with a whole hole in either functional, which is no fresh test. Half a hole does as well on the oxides, but gives no separate first peak in the hydroxide. The heights weren't checked, and we found no measured spectrum of a film like these or of a defect."], "members": [{"member": "cell 1, site 108, O 112 (GaZn3)", "r²SCAN, whole hole": -0.01, "LAK, whole hole": 0.0}, {"member": "cell 1, site 117, O 74 (Ga2Zn)", "note": "Its form leaves a lasting rearrangement of the film.", "r²SCAN, half a hole": 0.0}, {"member": "cell 1, site 123, O 93 (GaZn2)", "r²SCAN, whole hole": -0.02, "LAK, whole hole": -0.02}, {"member": "cell 1, site 154, O 126 (GaZn2)", "note": "Its form leaves a lasting rearrangement of the film.", "r²SCAN, whole hole": 0.45, "r²SCAN, half a hole": 0.55, "LAK, whole hole": 0.41}, {"member": "cell 2, site 108, O 97 (Ga3Zn)", "note": "Its form leaves a lasting rearrangement of the film.", "r²SCAN, whole hole": -0.34, "r²SCAN, half a hole": -0.49, "LAK, whole hole": -0.36}, {"member": "cell 2, site 131, O 130 (GaZn3)", "r²SCAN, whole hole": 0.01, "r²SCAN, half a hole": -0.08, "LAK, whole hole": 0.01}, {"member": "cell 2, site 134, O 82 (GaZn2)", "r²SCAN, whole hole": 0.09, "r²SCAN, half a hole": 0.04, "LAK, whole hole": 0.08}, {"member": "cell 2, site 95, O 112 (Ga2Zn)", "r²SCAN, whole hole": 0.08, "r²SCAN, half a hole": 0.07, "LAK, whole hole": 0.09}, {"member": "cell 3, site 113, O 83 (Zn4)", "note": "Its form leaves a lasting rearrangement of the film.", "r²SCAN, half a hole": 0.08, "LAK, whole hole": 0.1}, {"member": "cell 3, site 124, O 111 (Ga2Zn)", "note": "Its form leaves a lasting rearrangement of the film.", "r²SCAN, whole hole": -0.27, "r²SCAN, half a hole": -0.39}, {"member": "cell 3, site 96, O 78 (GaZn2)", "note": "Its form leaves a lasting rearrangement of the film.", "r²SCAN, whole hole": 0.02, "r²SCAN, half a hole": 0.0, "LAK, whole hole": 0.03}, {"member": "cell 4, site 104, O 93 (Zn3)", "r²SCAN, whole hole": -0.22, "r²SCAN, half a hole": -0.31, "LAK, whole hole": -0.22}, {"member": "cell 4, site 120, O 79 (Zn4)", "r²SCAN, whole hole": -0.06, "LAK, whole hole": -0.05}, {"member": "cell 4, site 152, O 95 (GaZn3)", "r²SCAN, half a hole": -0.24, "LAK, whole hole": -0.1}, {"member": "cell 4, site 75, O 139 (Ga2Zn)", "note": "Its form leaves a lasting rearrangement of the film.", "r²SCAN, whole hole": 0.09, "r²SCAN, half a hole": 0.01, "LAK, whole hole": 0.08}, {"member": "cell 5, site 113, O 107 (Ga3Zn)", "r²SCAN, whole hole": -0.01, "LAK, whole hole": -0.01}, {"r²SCAN, whole hole": -0.18, "r²SCAN, half a hole": -0.27, "LAK, whole hole": -0.19}, {"member": "cell 5, site 126, O 79 (GaZn2)", "r²SCAN, whole hole": 0.2, "r²SCAN, half a hole": 0.16, "LAK, whole hole": 0.2}, {"member": "cell 5, site 138, O 130 (Zn3)"}, {"member": "cell 6, site 126, O 136 (Zn4)", "r²SCAN, whole hole": -0.02, "LAK, whole hole": -0.01}, {"member": "cell 6, site 147, O 135 (GaZn3)", "r²SCAN, whole hole": 0.1, "r²SCAN, half a hole": -0.05, "LAK, whole hole": 0.09}, {"member": "cell 6, site 73, O 121 (Zn4)"}, {"member": "cell 6, site 99, O 126 (Ga2Zn)", "r²SCAN, whole hole": -0.04, "r²SCAN, half a hole": -0.16, "LAK, whole hole": -0.03}, {"member": "cell 7, site 107, O 129 (Zn4)", "r²SCAN, half a hole": -0.24}, {"member": "cell 7, site 122, O 77 (GaZn3)", "r²SCAN, half a hole": -0.18, "LAK, whole hole": -0.09}, {"member": "cell 7, site 140, O 89 (Zn4)", "r²SCAN, whole hole": 0.2, "LAK, whole hole": 0.19}]}, {"quantity": "the edge of the most changed O within 4 Å at charge +2, in eV", "methods_and_checks": ["Plane-wave PAW DFT in VASP 6.6.1, with the potentials In_d, Ga_d_GW, Zn, O and H, at 450 eV, in a periodic amorphous cell of about 72 metal atoms, made self-consistent at the one k-point (¼, ¼, ¼). Each run begins with a rough one in PBEsol, which in a charged cell gives a BRMIX warning, as it starts from neutral atoms. Every run is a single point at a structure that r²SCAN relaxed in our DFT code, in a cell that a learned potential had quenched. A defect's structure is a minimum from a search about one site. It needn't be the lowest there, nor its charge the stable one. The cell has one defect for about 100 O, and a uniform background cancels any charge. Its O are matched to the perfect film's by the least movement, which also names any vacant site, and a distance from the defect is from the nearest of that site and its H. The O K edge is the absorption of X-rays by one O's 1s electron, in the dipole approximation, as the mean of three polarisations. The cell is made self-consistent, without spin, with a whole 1s electron or half of one taken from that O and from the cell, in the meta-GGA r²SCAN or LAK. With that density held, the empty levels are found at four special k-points. A line's energy is its level, plus the cost in total energy of the whole hole in the same functional, plus one constant for each method, which puts crystalline ZnO's highest peak at 537.6 eV, the median of seven published spectra, which span 1.1 eV. Lines are Gaussians, 1 eV wide at half height, and there are no vibrations or excitations of a second electron. Everything is for 528 to 548 eV. The edge is where the cross-section first reaches 0.25 Mb, the mean energy is weighted by it, and a peak is a maximum that stands out by 3% of the highest. An initial-state shift is the depth of r²SCAN's 1s level with no hole, less the mean in the perfect cell. For that, the levels of the half of the atoms that lie furthest from the defect are aligned with the perfect cell's. The O is the hydroxyl's, or at a vacancy the one within 4 Å whose level the vacancy changes most, up or down. It's compared with the O at the same site of the perfect film. A film's spectrum would be the mean over all its O. The initial-state shifts aren't corrected for the charged defect's periodic images or background. In, Ga and Zn count as bonded to O within 2.65, 2.35 and 2.5 Å, and to H within 2.45, 2.2 and 2.25, and H to O within 1.3. At three sites in r²SCAN with a whole hole, a 3×3×3 mesh in place of the four k-points changed the cross-section by 1% on average, and moved the edge and peaks by at most 0.1 eV, though a faint peak can come or go. No larger cell was tried, and no second code has repeated a spectrum. Six measured peaks of crystalline β-Ga₂O₃, In₂O₃ and Mg(OH)₂ were compared with our nearest ones. On the scale that we had fixed beforehand, from the highest peaks of ZnO and MgO, r²SCAN's with a whole hole were 1.0 eV off on average, or 30% of the peaks' spacing, which misses our bar of 15%. That matched different peaks of MgO, so after seeing the spectra we set the scale here on ZnO alone. On it the miss is 0.5 eV (15%) with a whole hole in either functional, which is no fresh test. Half a hole does as well on the oxides, but gives no separate first peak in the hydroxide. The heights weren't checked, and we found no measured spectrum of a film like these or of a defect."], "members": [{"r²SCAN, whole hole": 532.25, "r²SCAN, half a hole": 532.22, "LAK, whole hole": 532.11}, {"member": "cell 1, site 117, O 86 (Zn3)", "r²SCAN, whole hole": 531.44, "r²SCAN, half a hole": 531.29, "LAK, whole hole": 531.27}, {"member": "cell 1, site 123, O 93 (Ga2Zn)", "note": "Its form lies over another that a wider search found at its site.", "r²SCAN, whole hole": 532.32, "r²SCAN, half a hole": 532.25, "LAK, whole hole": 532.21}, {"member": "cell 1, site 154, O 101 (GaZn3)", "note": "Its form lies over another that a wider search found at its site.", "r²SCAN, whole hole": 532.06, "r²SCAN, half a hole": 531.99, "LAK, whole hole": 531.81}, {"member": "cell 1, site 154, from a later search, O 101 (GaZn3)", "note": "Its form leaves a lasting rearrangement of the film.", "r²SCAN, whole hole": 532.12, "r²SCAN, half a hole": 532.06, "LAK, whole hole": 531.87}, {"member": "cell 2, site 108, O 97 (Ga3Zn)", "note": "Its form leaves a lasting rearrangement of the film.", "r²SCAN, whole hole": 533.05, "r²SCAN, half a hole": 533.07, "LAK, whole hole": 532.95}, {"member": "cell 2, site 131, O 145 (GaZn3)", "note": "Its form leaves a lasting rearrangement of the film.", "r²SCAN, whole hole": 532.4, "r²SCAN, half a hole": 532.31, "LAK, whole hole": 532.25}, {"member": "cell 2, site 134, O 82 (GaZn3)", "note": "Its form leaves a lasting rearrangement of the film.", "r²SCAN, whole hole": 532.08, "r²SCAN, half a hole": 531.9}, {"member": "cell 2, site 95, O 73 (Ga2Zn2)", "note": "Its form leaves a lasting rearrangement of the film.", "r²SCAN, whole hole": 532.97, "r²SCAN, half a hole": 532.89, "LAK, whole hole": 532.83}, {"member": "cell 3, site 113, O 145 (GaZn3)", "note": "Its form leaves a lasting rearrangement of the film.", "r²SCAN, whole hole": 532.1, "r²SCAN, half a hole": 532.12, "LAK, whole hole": 531.83}, {"member": "cell 3, site 124, O 76 (GaZn3)", "r²SCAN, whole hole": 532.29, "r²SCAN, half a hole": 532.09, "LAK, whole hole": 532.17}, {"r²SCAN, whole hole": 532.52, "r²SCAN, half a hole": 532.41, "LAK, whole hole": 532.36}, {"member": "cell 3, site 96, O 97 (GaZn3)", "note": "Its form leaves a lasting rearrangement of the film.", "r²SCAN, half a hole": 531.91, "LAK, whole hole": 531.86}, {"member": "cell 4, site 104, O 93 (Zn3)", "r²SCAN, whole hole": 531.18, "r²SCAN, half a hole": 531.09, "LAK, whole hole": 530.96}, {"member": "cell 4, site 120, O 79 (Zn4)", "r²SCAN, whole hole": 531.88, "r²SCAN, half a hole": 531.79, "LAK, whole hole": 531.68}, {"member": "cell 4, site 152, O 129 (GaZn2)", "note": "Its form leaves a lasting rearrangement of the film.", "r²SCAN, whole hole": 532.29, "r²SCAN, half a hole": 532.25, "LAK, whole hole": 532.15}, {"member": "cell 4, site 75, O 89 (Ga3)", "note": "Its form leaves a lasting rearrangement of the film.", "r²SCAN, whole hole": 532.78, "r²SCAN, half a hole": 532.82, "LAK, whole hole": 532.63}, {"member": "cell 5, site 113, O 82 (GaZn3)", "r²SCAN, whole hole": 532.78, "r²SCAN, half a hole": 532.7, "LAK, whole hole": 532.62}, {"note": "Its form leaves a lasting rearrangement of the film. Its form lies over another that a wider search found at its site."}, {"member": "cell 5, site 126, O 108 (GaZn3)", "note": "Its form leaves a lasting rearrangement of the film. Its form lies over another that a wider search found at its site.", "r²SCAN, whole hole": 532.09, "r²SCAN, half a hole": 532.01, "LAK, whole hole": 531.95}, {"member": "cell 5, site 138, O 75 (GaZn2)", "note": "Its form leaves a lasting rearrangement of the film.", "r²SCAN, whole hole": 531.68, "r²SCAN, half a hole": 531.52, "LAK, whole hole": 531.42}, {"member": "cell 6, site 126, O 153 (Ga2Zn2)", "r²SCAN, whole hole": 532.4, "r²SCAN, half a hole": 532.27, "LAK, whole hole": 532.28}, {"member": "cell 6, site 147, O 152 (Ga2Zn)", "note": "Its form leaves a lasting rearrangement of the film.", "r²SCAN, whole hole": 532.35, "r²SCAN, half a hole": 532.23, "LAK, whole hole": 532.2}, {"r²SCAN, whole hole": 532.08, "r²SCAN, half a hole": 531.99, "LAK, whole hole": 531.9}, {"member": "cell 6, site 99, O 86 (Ga2Zn2)", "note": "Its form leaves a lasting rearrangement of the film.", "r²SCAN, whole hole": 532.35, "r²SCAN, half a hole": 532.37, "LAK, whole hole": 532.24}, {"member": "cell 7, site 107, O 108 (Ga2Zn)", "note": "Its form lies over another that a wider search found at its site.", "r²SCAN, whole hole": 532.19, "r²SCAN, half a hole": 532.16, "LAK, whole hole": 532.11}, {"member": "cell 7, site 107, from a later search, O 150 (Ga2Zn)", "note": "Its form leaves a lasting rearrangement of the film.", "r²SCAN, whole hole": 532.57, "r²SCAN, half a hole": 532.6, "LAK, whole hole": 532.42}, {"member": "cell 7, site 122, O 118 (GaZn2)", "note": "Its form leaves a lasting rearrangement of the film. Its form lies over another that a wider search found at its site.", "r²SCAN, whole hole": 531.5, "r²SCAN, half a hole": 531.68, "LAK, whole hole": 531.31}, {"member": "cell 7, site 122, from a later search, O 130 (Zn4)", "note": "Its form leaves a lasting rearrangement of the film.", "r²SCAN, whole hole": 531.99, "r²SCAN, half a hole": 531.81, "LAK, whole hole": 531.81}, {"note": "Its form leaves a lasting rearrangement of the film.", "r²SCAN, whole hole": 532.66, "r²SCAN, half a hole": 532.66, "LAK, whole hole": 532.49}, {"member": "cell 7, site 140, O 105 (GaZn2)", "r²SCAN, whole hole": 530.85, "LAK, whole hole": 530.7}]}, {"quantity": "the mean energy of the most changed O within 4 Å at charge +2, in eV", "methods_and_checks": ["Plane-wave PAW DFT in VASP 6.6.1, with the potentials In_d, Ga_d_GW, Zn, O and H, at 450 eV, in a periodic amorphous cell of about 72 metal atoms, made self-consistent at the one k-point (¼, ¼, ¼). Each run begins with a rough one in PBEsol, which in a charged cell gives a BRMIX warning, as it starts from neutral atoms. Every run is a single point at a structure that r²SCAN relaxed in our DFT code, in a cell that a learned potential had quenched. A defect's structure is a minimum from a search about one site. It needn't be the lowest there, nor its charge the stable one. The cell has one defect for about 100 O, and a uniform background cancels any charge. Its O are matched to the perfect film's by the least movement, which also names any vacant site, and a distance from the defect is from the nearest of that site and its H. The O K edge is the absorption of X-rays by one O's 1s electron, in the dipole approximation, as the mean of three polarisations. The cell is made self-consistent, without spin, with a whole 1s electron or half of one taken from that O and from the cell, in the meta-GGA r²SCAN or LAK. With that density held, the empty levels are found at four special k-points. A line's energy is its level, plus the cost in total energy of the whole hole in the same functional, plus one constant for each method, which puts crystalline ZnO's highest peak at 537.6 eV, the median of seven published spectra, which span 1.1 eV. Lines are Gaussians, 1 eV wide at half height, and there are no vibrations or excitations of a second electron. Everything is for 528 to 548 eV. The edge is where the cross-section first reaches 0.25 Mb, the mean energy is weighted by it, and a peak is a maximum that stands out by 3% of the highest. An initial-state shift is the depth of r²SCAN's 1s level with no hole, less the mean in the perfect cell. For that, the levels of the half of the atoms that lie furthest from the defect are aligned with the perfect cell's. The O is the hydroxyl's, or at a vacancy the one within 4 Å whose level the vacancy changes most, up or down. It's compared with the O at the same site of the perfect film. A film's spectrum would be the mean over all its O. The initial-state shifts aren't corrected for the charged defect's periodic images or background. In, Ga and Zn count as bonded to O within 2.65, 2.35 and 2.5 Å, and to H within 2.45, 2.2 and 2.25, and H to O within 1.3. At three sites in r²SCAN with a whole hole, a 3×3×3 mesh in place of the four k-points changed the cross-section by 1% on average, and moved the edge and peaks by at most 0.1 eV, though a faint peak can come or go. No larger cell was tried, and no second code has repeated a spectrum. Six measured peaks of crystalline β-Ga₂O₃, In₂O₃ and Mg(OH)₂ were compared with our nearest ones. On the scale that we had fixed beforehand, from the highest peaks of ZnO and MgO, r²SCAN's with a whole hole were 1.0 eV off on average, or 30% of the peaks' spacing, which misses our bar of 15%. That matched different peaks of MgO, so after seeing the spectra we set the scale here on ZnO alone. On it the miss is 0.5 eV (15%) with a whole hole in either functional, which is no fresh test. Half a hole does as well on the oxides, but gives no separate first peak in the hydroxide. The heights weren't checked, and we found no measured spectrum of a film like these or of a defect."], "members": [{"r²SCAN, whole hole": 538.64, "r²SCAN, half a hole": 538.95, "LAK, whole hole": 538.56}, {"member": "cell 1, site 117, O 86 (Zn3)", "r²SCAN, whole hole": 538.68, "r²SCAN, half a hole": 538.82, "LAK, whole hole": 538.59}, {"member": "cell 1, site 123, O 93 (Ga2Zn)", "note": "Its form lies over another that a wider search found at its site.", "r²SCAN, whole hole": 538.74, "r²SCAN, half a hole": 539.01, "LAK, whole hole": 538.68}, {"member": "cell 1, site 154, O 101 (GaZn3)", "note": "Its form lies over another that a wider search found at its site.", "r²SCAN, whole hole": 538.45, "r²SCAN, half a hole": 538.7, "LAK, whole hole": 538.38}, {"member": "cell 1, site 154, from a later search, O 101 (GaZn3)", "note": "Its form leaves a lasting rearrangement of the film.", "r²SCAN, whole hole": 538.46, "r²SCAN, half a hole": 538.71, "LAK, whole hole": 538.39}, {"member": "cell 2, site 108, O 97 (Ga3Zn)", "note": "Its form leaves a lasting rearrangement of the film.", "r²SCAN, whole hole": 538.51, "r²SCAN, half a hole": 538.91, "LAK, whole hole": 538.46}, {"member": "cell 2, site 131, O 145 (GaZn3)", "note": "Its form leaves a lasting rearrangement of the film.", "r²SCAN, whole hole": 538.46, "r²SCAN, half a hole": 538.75}, {"member": "cell 2, site 134, O 82 (GaZn3)", "note": "Its form leaves a lasting rearrangement of the film.", "r²SCAN, whole hole": 538.48, "r²SCAN, half a hole": 538.79, "LAK, whole hole": 538.4}, {"member": "cell 2, site 95, O 73 (Ga2Zn2)", "note": "Its form leaves a lasting rearrangement of the film.", "r²SCAN, whole hole": 539.08, "r²SCAN, half a hole": 539.54, "LAK, whole hole": 539.02}, {"member": "cell 3, site 113, O 145 (GaZn3)", "note": "Its form leaves a lasting rearrangement of the film.", "r²SCAN, whole hole": 538.93, "r²SCAN, half a hole": 539.32, "LAK, whole hole": 538.85}, {"member": "cell 3, site 124, O 76 (GaZn3)", "r²SCAN, whole hole": 538.6, "r²SCAN, half a hole": 538.85, "LAK, whole hole": 538.57}, {"r²SCAN, whole hole": 538.72, "r²SCAN, half a hole": 539.02, "LAK, whole hole": 538.67}, {"member": "cell 3, site 96, O 97 (GaZn3)", "note": "Its form leaves a lasting rearrangement of the film.", "r²SCAN, whole hole": 538.53, "r²SCAN, half a hole": 538.85, "LAK, whole hole": 538.48}, {"member": "cell 4, site 104, O 93 (Zn3)", "r²SCAN, whole hole": 538.69, "r²SCAN, half a hole": 538.9, "LAK, whole hole": 538.57}, {"member": "cell 4, site 120, O 79 (Zn4)", "r²SCAN, whole hole": 538.87, "r²SCAN, half a hole": 539.07, "LAK, whole hole": 538.78}, {"member": "cell 4, site 152, O 129 (GaZn2)", "note": "Its form leaves a lasting rearrangement of the film.", "r²SCAN, whole hole": 538.83, "r²SCAN, half a hole": 539.03}, {"member": "cell 4, site 75, O 89 (Ga3)", "note": "Its form leaves a lasting rearrangement of the film.", "r²SCAN, whole hole": 539.07, "r²SCAN, half a hole": 539.44, "LAK, whole hole": 539.01}, {"member": "cell 5, site 113, O 82 (GaZn3)", "r²SCAN, whole hole": 538.43, "r²SCAN, half a hole": 538.82, "LAK, whole hole": 538.35}, {"note": "Its form leaves a lasting rearrangement of the film. Its form lies over another that a wider search found at its site."}, {"member": "cell 5, site 126, O 108 (GaZn3)", "note": "Its form leaves a lasting rearrangement of the film. Its form lies over another that a wider search found at its site.", "r²SCAN, whole hole": 538.13, "r²SCAN, half a hole": 538.47, "LAK, whole hole": 538.06}, {"member": "cell 5, site 138, O 75 (GaZn2)", "note": "Its form leaves a lasting rearrangement of the film.", "r²SCAN, whole hole": 538.59, "r²SCAN, half a hole": 538.91, "LAK, whole hole": 538.45}, {"member": "cell 6, site 126, O 153 (Ga2Zn2)", "r²SCAN, whole hole": 538.31, "r²SCAN, half a hole": 538.62, "LAK, whole hole": 538.27}, {"member": "cell 6, site 147, O 152 (Ga2Zn)", "note": "Its form leaves a lasting rearrangement of the film.", "r²SCAN, whole hole": 538.83, "r²SCAN, half a hole": 539.22}, {"r²SCAN, whole hole": 538.74, "r²SCAN, half a hole": 539.13, "LAK, whole hole": 538.65}, {"member": "cell 6, site 99, O 86 (Ga2Zn2)", "note": "Its form leaves a lasting rearrangement of the film.", "r²SCAN, whole hole": 538.49, "r²SCAN, half a hole": 538.83, "LAK, whole hole": 538.46}, {"member": "cell 7, site 107, O 108 (Ga2Zn)", "note": "Its form lies over another that a wider search found at its site.", "r²SCAN, whole hole": 538.59, "r²SCAN, half a hole": 538.94, "LAK, whole hole": 538.5}, {"member": "cell 7, site 107, from a later search, O 150 (Ga2Zn)", "note": "Its form leaves a lasting rearrangement of the film.", "r²SCAN, whole hole": 538.63, "r²SCAN, half a hole": 539.02, "LAK, whole hole": 538.54}, {"member": "cell 7, site 122, O 118 (GaZn2)", "note": "Its form leaves a lasting rearrangement of the film. Its form lies over another that a wider search found at its site.", "r²SCAN, whole hole": 538.49, "r²SCAN, half a hole": 538.69, "LAK, whole hole": 538.38}, {"member": "cell 7, site 122, from a later search, O 130 (Zn4)", "note": "Its form leaves a lasting rearrangement of the film.", "r²SCAN, whole hole": 538.66, "r²SCAN, half a hole": 538.86, "LAK, whole hole": 538.57}, {"note": "Its form leaves a lasting rearrangement of the film.", "LAK, whole hole": 538.71}, {"member": "cell 7, site 140, O 105 (GaZn2)", "r²SCAN, whole hole": 538.14, "LAK, whole hole": 538.05}]}, {"quantity": "the change from the perfect film in the edge of the most changed O within 4 Å at charge +2, in eV", "methods_and_checks": ["Plane-wave PAW DFT in VASP 6.6.1, with the potentials In_d, Ga_d_GW, Zn, O and H, at 450 eV, in a periodic amorphous cell of about 72 metal atoms, made self-consistent at the one k-point (¼, ¼, ¼). Each run begins with a rough one in PBEsol, which in a charged cell gives a BRMIX warning, as it starts from neutral atoms. Every run is a single point at a structure that r²SCAN relaxed in our DFT code, in a cell that a learned potential had quenched. A defect's structure is a minimum from a search about one site. It needn't be the lowest there, nor its charge the stable one. The cell has one defect for about 100 O, and a uniform background cancels any charge. Its O are matched to the perfect film's by the least movement, which also names any vacant site, and a distance from the defect is from the nearest of that site and its H. The O K edge is the absorption of X-rays by one O's 1s electron, in the dipole approximation, as the mean of three polarisations. The cell is made self-consistent, without spin, with a whole 1s electron or half of one taken from that O and from the cell, in the meta-GGA r²SCAN or LAK. With that density held, the empty levels are found at four special k-points. A line's energy is its level, plus the cost in total energy of the whole hole in the same functional, plus one constant for each method, which puts crystalline ZnO's highest peak at 537.6 eV, the median of seven published spectra, which span 1.1 eV. Lines are Gaussians, 1 eV wide at half height, and there are no vibrations or excitations of a second electron. Everything is for 528 to 548 eV. The edge is where the cross-section first reaches 0.25 Mb, the mean energy is weighted by it, and a peak is a maximum that stands out by 3% of the highest. An initial-state shift is the depth of r²SCAN's 1s level with no hole, less the mean in the perfect cell. For that, the levels of the half of the atoms that lie furthest from the defect are aligned with the perfect cell's. The O is the hydroxyl's, or at a vacancy the one within 4 Å whose level the vacancy changes most, up or down. It's compared with the O at the same site of the perfect film. A film's spectrum would be the mean over all its O. The initial-state shifts aren't corrected for the charged defect's periodic images or background. In, Ga and Zn count as bonded to O within 2.65, 2.35 and 2.5 Å, and to H within 2.45, 2.2 and 2.25, and H to O within 1.3. At three sites in r²SCAN with a whole hole, a 3×3×3 mesh in place of the four k-points changed the cross-section by 1% on average, and moved the edge and peaks by at most 0.1 eV, though a faint peak can come or go. No larger cell was tried, and no second code has repeated a spectrum. Six measured peaks of crystalline β-Ga₂O₃, In₂O₃ and Mg(OH)₂ were compared with our nearest ones. On the scale that we had fixed beforehand, from the highest peaks of ZnO and MgO, r²SCAN's with a whole hole were 1.0 eV off on average, or 30% of the peaks' spacing, which misses our bar of 15%. That matched different peaks of MgO, so after seeing the spectra we set the scale here on ZnO alone. On it the miss is 0.5 eV (15%) with a whole hole in either functional, which is no fresh test. Half a hole does as well on the oxides, but gives no separate first peak in the hydroxide. The heights weren't checked, and we found no measured spectrum of a film like these or of a defect."], "members": [{"LAK, whole hole": 0.06}, {"member": "cell 1, site 117, O 86 (Zn3)", "r²SCAN, whole hole": -0.24, "LAK, whole hole": -0.31}, {"member": "cell 1, site 123, O 93 (Ga2Zn)", "note": "Its form lies over another that a wider search found at its site.", "r²SCAN, half a hole": -0.32, "LAK, whole hole": -0.29}, {"member": "cell 1, site 154, O 101 (GaZn3)", "note": "Its form lies over another that a wider search found at its site.", "r²SCAN, whole hole": -0.34, "r²SCAN, half a hole": -0.37, "LAK, whole hole": -0.46}, {"member": "cell 1, site 154, from a later search, O 101 (GaZn3)", "note": "Its form leaves a lasting rearrangement of the film.", "r²SCAN, half a hole": -0.3, "LAK, whole hole": -0.39}, {"member": "cell 2, site 108, O 97 (Ga3Zn)", "note": "Its form leaves a lasting rearrangement of the film.", "r²SCAN, half a hole": -0.46}, {"member": "cell 2, site 131, O 145 (GaZn3)", "note": "Its form leaves a lasting rearrangement of the film.", "r²SCAN, whole hole": 0.69, "r²SCAN, half a hole": 0.64, "LAK, whole hole": 0.67}, {"member": "cell 2, site 134, O 82 (GaZn3)", "note": "Its form leaves a lasting rearrangement of the film.", "r²SCAN, whole hole": -0.55, "r²SCAN, half a hole": -0.69, "LAK, whole hole": -0.6}, {"member": "cell 2, site 95, O 73 (Ga2Zn2)", "note": "Its form leaves a lasting rearrangement of the film.", "r²SCAN, whole hole": 0.23}, {"member": "cell 3, site 113, O 145 (GaZn3)", "note": "Its form leaves a lasting rearrangement of the film.", "LAK, whole hole": -0.09}, {"member": "cell 3, site 124, O 76 (GaZn3)", "r²SCAN, whole hole": -0.09}, {"r²SCAN, half a hole": 0.19, "LAK, whole hole": 0.2}, {"member": "cell 3, site 96, O 97 (GaZn3)", "note": "Its form leaves a lasting rearrangement of the film.", "r²SCAN, whole hole": 0.1, "r²SCAN, half a hole": 0.03, "LAK, whole hole": 0.06}, {"member": "cell 4, site 104, O 93 (Zn3)", "r²SCAN, whole hole": -0.58, "r²SCAN, half a hole": -0.53, "LAK, whole hole": -0.58}, {"member": "cell 4, site 120, O 79 (Zn4)", "r²SCAN, whole hole": -0.4, "r²SCAN, half a hole": -0.38, "LAK, whole hole": -0.52}, {"member": "cell 4, site 152, O 129 (GaZn2)", "note": "Its form leaves a lasting rearrangement of the film.", "r²SCAN, whole hole": 0.4, "r²SCAN, half a hole": 0.39, "LAK, whole hole": 0.35}, {"member": "cell 4, site 75, O 89 (Ga3)", "note": "Its form leaves a lasting rearrangement of the film.", "r²SCAN, half a hole": 0.22}, {"member": "cell 5, site 113, O 82 (GaZn3)", "r²SCAN, whole hole": 0.22, "r²SCAN, half a hole": 0.23}, {"note": "Its form leaves a lasting rearrangement of the film. Its form lies over another that a wider search found at its site."}, {"member": "cell 5, site 126, O 108 (GaZn3)", "note": "Its form leaves a lasting rearrangement of the film. Its form lies over another that a wider search found at its site.", "r²SCAN, whole hole": 0.07}, {"member": "cell 5, site 138, O 75 (GaZn2)", "note": "Its form leaves a lasting rearrangement of the film.", "r²SCAN, whole hole": -0.85, "r²SCAN, half a hole": -0.98, "LAK, whole hole": -1.01}, {"member": "cell 6, site 126, O 153 (Ga2Zn2)", "r²SCAN, whole hole": 0.04, "r²SCAN, half a hole": -0.09, "LAK, whole hole": 0.04}, {"member": "cell 6, site 147, O 152 (Ga2Zn)", "note": "Its form leaves a lasting rearrangement of the film.", "r²SCAN, whole hole": 0.29, "LAK, whole hole": 0.19}, {"r²SCAN, whole hole": -0.49, "r²SCAN, half a hole": -0.4, "LAK, whole hole": -0.55}, {"member": "cell 6, site 99, O 86 (Ga2Zn2)", "note": "Its form leaves a lasting rearrangement of the film.", "r²SCAN, half a hole": 0.23, "LAK, whole hole": 0.2}, {"member": "cell 7, site 107, O 108 (Ga2Zn)", "note": "Its form lies over another that a wider search found at its site.", "r²SCAN, whole hole": -0.57, "r²SCAN, half a hole": -0.64, "LAK, whole hole": -0.58}, {"member": "cell 7, site 107, from a later search, O 150 (Ga2Zn)", "note": "Its form leaves a lasting rearrangement of the film.", "r²SCAN, whole hole": 0.87, "r²SCAN, half a hole": 0.79, "LAK, whole hole": 0.88}, {"member": "cell 7, site 122, O 118 (GaZn2)", "note": "Its form leaves a lasting rearrangement of the film. Its form lies over another that a wider search found at its site.", "r²SCAN, whole hole": -0.75, "r²SCAN, half a hole": -0.58, "LAK, whole hole": -0.78}, {"member": "cell 7, site 122, from a later search, O 130 (Zn4)", "note": "Its form leaves a lasting rearrangement of the film.", "r²SCAN, whole hole": 0.41, "LAK, whole hole": 0.38}, {"note": "Its form leaves a lasting rearrangement of the film.", "r²SCAN, half a hole": -0.29, "LAK, whole hole": -0.2}, {"member": "cell 7, site 140, O 105 (GaZn2)", "r²SCAN, whole hole": -1.3, "r²SCAN, half a hole": -1.1, "LAK, whole hole": -1.32}]}, {"quantity": "the change from the perfect film in the mean energy of the most changed O within 4 Å at charge +2, in eV", "methods_and_checks": ["Plane-wave PAW DFT in VASP 6.6.1, with the potentials In_d, Ga_d_GW, Zn, O and H, at 450 eV, in a periodic amorphous cell of about 72 metal atoms, made self-consistent at the one k-point (¼, ¼, ¼). Each run begins with a rough one in PBEsol, which in a charged cell gives a BRMIX warning, as it starts from neutral atoms. Every run is a single point at a structure that r²SCAN relaxed in our DFT code, in a cell that a learned potential had quenched. A defect's structure is a minimum from a search about one site. It needn't be the lowest there, nor its charge the stable one. The cell has one defect for about 100 O, and a uniform background cancels any charge. Its O are matched to the perfect film's by the least movement, which also names any vacant site, and a distance from the defect is from the nearest of that site and its H. The O K edge is the absorption of X-rays by one O's 1s electron, in the dipole approximation, as the mean of three polarisations. The cell is made self-consistent, without spin, with a whole 1s electron or half of one taken from that O and from the cell, in the meta-GGA r²SCAN or LAK. With that density held, the empty levels are found at four special k-points. A line's energy is its level, plus the cost in total energy of the whole hole in the same functional, plus one constant for each method, which puts crystalline ZnO's highest peak at 537.6 eV, the median of seven published spectra, which span 1.1 eV. Lines are Gaussians, 1 eV wide at half height, and there are no vibrations or excitations of a second electron. Everything is for 528 to 548 eV. The edge is where the cross-section first reaches 0.25 Mb, the mean energy is weighted by it, and a peak is a maximum that stands out by 3% of the highest. An initial-state shift is the depth of r²SCAN's 1s level with no hole, less the mean in the perfect cell. For that, the levels of the half of the atoms that lie furthest from the defect are aligned with the perfect cell's. The O is the hydroxyl's, or at a vacancy the one within 4 Å whose level the vacancy changes most, up or down. It's compared with the O at the same site of the perfect film. A film's spectrum would be the mean over all its O. The initial-state shifts aren't corrected for the charged defect's periodic images or background. In, Ga and Zn count as bonded to O within 2.65, 2.35 and 2.5 Å, and to H within 2.45, 2.2 and 2.25, and H to O within 1.3. At three sites in r²SCAN with a whole hole, a 3×3×3 mesh in place of the four k-points changed the cross-section by 1% on average, and moved the edge and peaks by at most 0.1 eV, though a faint peak can come or go. No larger cell was tried, and no second code has repeated a spectrum. Six measured peaks of crystalline β-Ga₂O₃, In₂O₃ and Mg(OH)₂ were compared with our nearest ones. On the scale that we had fixed beforehand, from the highest peaks of ZnO and MgO, r²SCAN's with a whole hole were 1.0 eV off on average, or 30% of the peaks' spacing, which misses our bar of 15%. That matched different peaks of MgO, so after seeing the spectra we set the scale here on ZnO alone. On it the miss is 0.5 eV (15%) with a whole hole in either functional, which is no fresh test. Half a hole does as well on the oxides, but gives no separate first peak in the hydroxide. The heights weren't checked, and we found no measured spectrum of a film like these or of a defect."], "members": [{"r²SCAN, whole hole": -0.1}, {"member": "cell 1, site 117, O 86 (Zn3)", "r²SCAN, whole hole": 0.55, "r²SCAN, half a hole": 0.51, "LAK, whole hole": 0.5}, {"member": "cell 1, site 123, O 93 (Ga2Zn)", "note": "Its form lies over another that a wider search found at its site.", "r²SCAN, whole hole": -0.22}, {"member": "cell 1, site 154, O 101 (GaZn3)", "note": "Its form lies over another that a wider search found at its site.", "r²SCAN, whole hole": -0.25}, {"member": "cell 1, site 154, from a later search, O 101 (GaZn3)", "note": "Its form leaves a lasting rearrangement of the film.", "r²SCAN, whole hole": -0.23, "r²SCAN, half a hole": -0.27, "LAK, whole hole": -0.25}, {"member": "cell 2, site 108, O 97 (Ga3Zn)", "note": "Its form leaves a lasting rearrangement of the film.", "r²SCAN, whole hole": -0.27, "r²SCAN, half a hole": -0.39, "LAK, whole hole": -0.31}, {"member": "cell 2, site 131, O 145 (GaZn3)", "note": "Its form leaves a lasting rearrangement of the film.", "r²SCAN, whole hole": -0.32, "r²SCAN, half a hole": -0.19, "LAK, whole hole": -0.37}, {"member": "cell 2, site 134, O 82 (GaZn3)", "note": "Its form leaves a lasting rearrangement of the film.", "r²SCAN, whole hole": -0.04, "LAK, whole hole": -0.07}, {"member": "cell 2, site 95, O 73 (Ga2Zn2)", "note": "Its form leaves a lasting rearrangement of the film.", "r²SCAN, half a hole": 0.16}, {"member": "cell 3, site 113, O 145 (GaZn3)", "note": "Its form leaves a lasting rearrangement of the film.", "LAK, whole hole": 0.1}, {"member": "cell 3, site 124, O 76 (GaZn3)", "r²SCAN, whole hole": -0.04, "r²SCAN, half a hole": -0.06, "LAK, whole hole": -0.04}, {"r²SCAN, whole hole": -0.27, "r²SCAN, half a hole": -0.25, "LAK, whole hole": -0.24}, {"member": "cell 3, site 96, O 97 (GaZn3)", "note": "Its form leaves a lasting rearrangement of the film.", "r²SCAN, whole hole": 0.34, "r²SCAN, half a hole": 0.32, "LAK, whole hole": 0.33}, {"member": "cell 4, site 104, O 93 (Zn3)", "r²SCAN, whole hole": -0.02, "r²SCAN, half a hole": -0.04, "LAK, whole hole": -0.06}, {"member": "cell 4, site 120, O 79 (Zn4)", "r²SCAN, whole hole": 0.37, "r²SCAN, half a hole": 0.31, "LAK, whole hole": 0.36}, {"member": "cell 4, site 152, O 129 (GaZn2)", "note": "Its form leaves a lasting rearrangement of the film.", "r²SCAN, whole hole": 0.18, "r²SCAN, half a hole": 0.06}, {"member": "cell 4, site 75, O 89 (Ga3)", "note": "Its form leaves a lasting rearrangement of the film.", "r²SCAN, whole hole": -0.05, "r²SCAN, half a hole": -0.06, "LAK, whole hole": -0.07}, {"member": "cell 5, site 113, O 82 (GaZn3)", "r²SCAN, whole hole": 0.01, "r²SCAN, half a hole": 0.02, "LAK, whole hole": -0.03}, {"note": "Its form leaves a lasting rearrangement of the film. Its form lies over another that a wider search found at its site.", "r²SCAN, half a hole": -0.2}, {"member": "cell 5, site 126, O 108 (GaZn3)", "note": "Its form leaves a lasting rearrangement of the film. Its form lies over another that a wider search found at its site.", "r²SCAN, whole hole": -0.74, "r²SCAN, half a hole": -0.73, "LAK, whole hole": -0.76}, {"member": "cell 5, site 138, O 75 (GaZn2)", "note": "Its form leaves a lasting rearrangement of the film.", "r²SCAN, whole hole": -0.04, "r²SCAN, half a hole": -0.08}, {"member": "cell 6, site 126, O 153 (Ga2Zn2)", "r²SCAN, whole hole": -0.23, "r²SCAN, half a hole": -0.29}, {"member": "cell 6, site 147, O 152 (Ga2Zn)", "note": "Its form leaves a lasting rearrangement of the film.", "r²SCAN, whole hole": 0.0, "r²SCAN, half a hole": 0.05, "LAK, whole hole": 0.0}, {"r²SCAN, whole hole": 0.16, "r²SCAN, half a hole": 0.23}, {"member": "cell 6, site 99, O 86 (Ga2Zn2)", "note": "Its form leaves a lasting rearrangement of the film.", "r²SCAN, whole hole": -0.16, "r²SCAN, half a hole": -0.2, "LAK, whole hole": -0.19}, {"member": "cell 7, site 107, O 108 (Ga2Zn)", "note": "Its form lies over another that a wider search found at its site.", "r²SCAN, whole hole": -0.02, "r²SCAN, half a hole": -0.04, "LAK, whole hole": -0.1}, {"member": "cell 7, site 107, from a later search, O 150 (Ga2Zn)", "note": "Its form leaves a lasting rearrangement of the film.", "r²SCAN, whole hole": 0.08, "r²SCAN, half a hole": 0.1, "LAK, whole hole": 0.06}, {"member": "cell 7, site 122, O 118 (GaZn2)", "note": "Its form leaves a lasting rearrangement of the film. Its form lies over another that a wider search found at its site.", "r²SCAN, whole hole": -0.33, "r²SCAN, half a hole": -0.5, "LAK, whole hole": -0.37}, {"member": "cell 7, site 122, from a later search, O 130 (Zn4)", "note": "Its form leaves a lasting rearrangement of the film.", "r²SCAN, whole hole": 0.24, "r²SCAN, half a hole": 0.18, "LAK, whole hole": 0.22}, {"note": "Its form leaves a lasting rearrangement of the film.", "r²SCAN, whole hole": -0.06, "r²SCAN, half a hole": -0.24, "LAK, whole hole": -0.05}, {"member": "cell 7, site 140, O 105 (GaZn2)", "r²SCAN, whole hole": -0.3, "r²SCAN, half a hole": -0.46, "LAK, whole hole": -0.3}]}]}